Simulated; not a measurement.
{"formula": "AgBi2Se3Cl", "space_group": "P2_1/m", "property": "band gap under pressure", "method": {"name": "r²SCAN+rVV10, from cells of slightly less and more volume with the shape and atoms relaxed, at 0 K", "program": "dft", "known_error": "In our tests of r²SCAN on nine mostly stiff crystals without moments, the gap's dE/d ln V was on average 1.0 eV from the measured one and its dE/dP 7 meV per GPa, though a soft crystal's error per GPa can be many times that."}, "notes": ["The slopes leave out spin–orbit coupling, which can change them.", "The remaining notes are on the crystal's structure and ground state.", "r²SCAN+rVV10 puts Cu's and Ag's filled d levels too high, so such a compound's gap is typically 0.6 to 1.1 eV too narrow, and can close.", "With spin–orbit coupling a gap in r²SCAN+rVV10 is usually too narrow, so it needn't be nearer the real one than the gap without."], "caution": "Some of these results are doubtful; see the notes after them.", "structure": {"cell": {"a": 8.025, "b": 4.105, "c": 11.145, "beta": 104.13}, "sites": [["Ag", "2e", 0.0488, 0.25, 0.4136], ["Bi", "2e", 0.1912, 0.25, 0.9329], ["Bi", "2e", 0.5334, 0.25, 0.3425], ["Se", "2e", 0.0458, 0.25, 0.151], ["Se", "2e", 0.2024, 0.25, 0.6649], ["Se", "2e", 0.69, 0.25, 0.5884], ["Cl", "2e", 0.5948, 0.25, 0.9021]], "relaxed_in": "r²SCAN+rVV10", "starting_structure": "a measured one from the Crystallography Open Database"}, "values": {"gap_slope_with_pressure_meV_per_GPa": -21.9, "gap_slope_with_log_volume_eV": 1.09, "least_direct_gap_slope_with_log_volume_eV": -0.37, "hydrostatic_bulk_modulus_GPa": 49.5}, "ground_state": {"method": "r²SCAN+rVV10", "program": "dft", "energy_above_hull_meV_per_atom": 0, "band_gap_eV": 0.72, "band_gap_with_spin_orbit_eV": 0.49, "magnetic_order": "none"}, "notes_on_the_results": {"notes": ["With 2% less and more volume (steps of 0.02 in ln V), and the shape and atoms relaxed, the pressure changes by +1.05 and −0.93 GPa, which is a bulk modulus of 49.5 GPa. Each 1% of volume changes a by 0.47%, b by 0.28% and c by 0.21%, and the angles too.", "The r²SCAN+rVV10 gap changes by −21 meV when squeezed and by +23 meV when stretched, so dE/d ln V is 1.09 eV and dE/dP is −21.9 meV per GPa.", "The least direct gap changes by +7 meV when squeezed and by −8 meV when stretched, so its dE/d ln V is −0.37 eV and its dE/dP is 7.5 meV per GPa.", "A slope of under 1 eV in the volume is within the method's error, so even its sign is unsure."]}, "run_times": {"this_property": ["r²SCAN+rVV10 relaxation in a fixed cell, 7 runs (14 atoms, 120 k-points): from 24 s (4 steps) to 48 s (7 steps) on 16 vCPUs (AMD EPYC), summing to 4.0 min.", "r²SCAN+rVV10 single point with band energies, 3 runs (14 atoms, bands at 47 k-points): from 13 s (70 k-points) to 14 s (60 k-points) on 16 vCPUs, summing to 41 s.", "Together these used 74 vCPU-minutes."]}}